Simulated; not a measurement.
{"formula": "BaTbAgTe3", "space_group": "Cmcm", "property": "refractive index and optical absorption", "method": {"name": "r²SCAN+rVV10 by independent particles, moved to HSE06's gap, without excitons, local fields, phonons or spin–orbit coupling", "program": "our DFT code"}, "notes": ["If p, d or f levels of Te form a band edge, spin–orbit coupling mixes them, which can brighten a weak or forbidden transition, though not one that parity forbids, and can shrink the spread between polarisations. The 4f electrons of Tb are held in the core, so every transition from or to them is missing, and the real crystal can absorb light below these onsets.", "The onsets share the error of HSE06's gap. In our tests on 80 compounds of Cu or Ag, HSE06 missed the measured gap by 0.35 eV on average, and was usually too narrow.", "Coordinates of k are in the reciprocal axes of the conventional cell.", "The remaining notes are on the crystal's structure and ground state.", "Tb is calculated as trivalent, with its 4f electrons held in the core, so their moment and levels are left out. Its PAW file is pslibrary's, regenerated with an added f projector that was set by agreement with VASP.", "r²SCAN+rVV10 puts Cu's and Ag's filled d levels too high, so such a compound's gap is typically 0.6 to 1.1 eV too narrow, and can close.", "With spin–orbit coupling a gap in r²SCAN+rVV10 is usually too narrow, so it needn't be nearer the real one than the gap without.", "The ground state's values with spin–orbit coupling are our DFT code's without it, plus the changes that VASP finds in r²SCAN, since our DFT code can't add it with our PAW files that hold 4f electrons in the core."], "caution": "Some of these results are doubtful; see the notes after them.", "structure": {"cell": {"a": 4.503, "b": 14.973, "c": 11.418}, "sites": [["Ag", "4c", 0, 0.4686, 0.25], ["Ba", "4c", 0, 0.755, 0.25], ["Tb", "4a", 0, 0, 0], ["Te", "4c", 0, 0.0799, 0.25], ["Te", "8f", 0, 0.3606, 0.0515]], "relaxed_in": "r²SCAN+rVV10", "starting_structure": "a calculated one from the Open Quantum Materials Database"}, "values": {"refractive_index_at_long_wavelengths": 2.83, "electronic_permittivity": 7.99, "refractive_index_at_589_nm": 3.21, "refractive_index_at_589_nm_by_polarisation": {"along a": 3.21, "along b": 3.2, "along c": 3.22}, "birefringence_at_long_wavelengths": 0.07, "birefringence_at_589_nm": 0.025, "abbe_number": null, "onset_of_direct_absorption_at_1_per_μm_eV": 1.72, "onset_above_band_gap_eV": 0.42, "onset_of_direct_absorption_at_10_per_μm_eV": 2.92, "direct_absorption_at_589_nm_per_μm": 1.6, "efficiency_of_an_ideal_solar_cell_0.5_μm_thick_by_direct_absorption_percent": 17.6}, "ground_state": {"method": "r²SCAN+rVV10", "program": "our DFT code", "energy_above_hull_meV_per_atom": 0, "magnetic_order_without_4f_moments": "none"}, "notes_on_the_results": {"notes": ["Every transition is moved up by 0.34 eV, which makes the least direct gap 1.62 eV, as in HSE06. The band gap in HSE06 is 1.31 eV, and without phonons nothing is absorbed between the two.", "The transition across r²SCAN+rVV10's least direct gap, at the zone-boundary point k = (0, 1, 0), is weak: its Kane energy 2|p|²/m is 0.03 eV, as a mean over polarisations (0.00 along a, 0.00 along b and 0.10 along c). The first transition at that point whose mean Kane energy is 1 eV or more lies 1.41 eV higher.", "Some polarisation reaches 1 per μm at 1.69 eV, and at 2.46 eV all of them do, a spread of 0.77 eV. By axis, it is first reached at 1.69 eV along a, 1.99 eV along b and 2.46 eV along c.", "Up to 9 eV, the mean ε₂, smoothed, has peaks of 13 at 3.5 eV and 12 at 4.3 eV.", "Light of 589 nm lies above the direct gap, so the index there is the real part of a complex one, which we haven't tested and which can change fast with the wavelength. The mean index rises by 0.3173 from 656 to 486 nm, for an Abbe number of 7.0, which doesn't count, since the crystal absorbs at or near those wavelengths.", "Sunlight (AM1.5G) offers 35.7 mA/cm² above the band gap of 1.31 eV, of which a film 500 nm thick on a mirror, with no reflection at its front, absorbs 19.3 by direct transitions. With only the radiative loss of a perfect absorber with that gap, a film's efficiency would be 17.6%. With so indirect a gap a real film also absorbs with a phonon's help, as silicon does, and could be far more efficient.", "Spin–orbit coupling, which is left out, narrows the least direct gap by an estimated 0.19 eV, and may move the onsets by as much. The absorption at 589 nm could then be much stronger.", "The remaining notes are on the crystal's structure and ground state.", "The ground state's band edges weren't searched for again with spin–orbit coupling, so its gap with that may be too wide."], "on_the_method": {"known_error": "We have no test with 4f electrons held in the core, and in our tests on 54 other crystals with direct gaps over 1.2 eV, it missed the refractive index measured below the gap by 3% on average."}}, "run_times": {"this_property": ["Our DFT code, HSE06 single point with band energies (12 atoms, 48 k-points, bands at 1 k-point): 1.8 min on 32 vCPUs (AMD EPYC).", "Our DFT code, HSE06 single point (12 atoms, 48 k-points): 75 s on 32 vCPUs (AMD EPYC).", "Our DFT code, r²SCAN+rVV10 single point with independent-particle optics, 2 runs (12 atoms, 96 k-points): 63 s (1 k-point for the optics, 40 empty bands) and 13 min (87 empty bands) on 4 vCPUs (AMD EPYC).", "Together these used 2.5 vCPU-hours."]}}